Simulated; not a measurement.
{"formula": "TlCl", "space_group": "Pm-3m", "property": "the elastic constants, and the bulk, shear and Young's moduli", "method": {"name": "small strains, starting from the crystal as relaxed in r²SCAN+rVV10", "program": "our DFT code", "run_in": "r²SCAN+rVV10", "as_run": ["Our DFT code strained the relaxed crystal, in r²SCAN+rVV10."], "in_general": "The cell is strained slightly along each independent direction, its atoms are relaxed, and the elastic constants are read from the stresses, in the ground state's own method and magnetic order. The moduli are Hill's means for a dense polycrystal at 0 K. They say how a perfect crystal gives at first, and nothing of when it yields or breaks. Our DFT code, VASP or ABINIT gives the forces and stresses, and our own scripts fit the constants to them. Outside our DFT code they also relax the atoms, and they correct VASP's stress for its cutoff."}, "notes": ["Our DFT code strained the relaxed crystal, in r²SCAN+rVV10."], "structure": {"cell": {"a": 3.794}, "sites": [["Tl", "1a", 0, 0, 0], ["Cl", "1b", 0.5, 0.5, 0.5]], "relaxed_in": "r²SCAN+rVV10", "starting_structure": "a measured one from the Crystallography Open Database"}, "values": {"bulk_modulus_in_GPa": 32, "shear_modulus_in_GPa": 13, "Young's_modulus_in_GPa": 35}, "notes_on_the_results": {"notes": ["Elastic constants in GPa (atoms relaxed under strains of about 1%): C₁₁ = 51.1, C₁₂ = 22.3, C₄₄ = 12.6.", "A polycrystal, by Hill's mean: bulk modulus 31.9 GPa, shear modulus 13.3 GPa, Young's modulus 35.0 GPa, Poisson's ratio 0.32."]}, "run_times": {"this_calculation": ["Our DFT code, r²SCAN+rVV10 relaxation in a fixed cell for the elastic constants, 2 runs (2 atoms, 500 k-points, 1 step): 4 s each on 4 vCPUs (Intel Xeon)."]}}